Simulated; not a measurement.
{"formula": "C21H13NOS2", "space_group": "P-1", "property": "electric field gradients and quadrupole couplings", "method": {"name": "r²SCAN+rVV10", "program": "dft", "known_error": "In our tests on 74 crystals, 83 quadrupole couplings of various elements lay typically 10% from the measured ones, and within 25% four times in five, though small ones can be far off."}, "notes": ["The gradients are for atoms at rest. Vzz is the tensor's principal value of largest size. A coupling is the size of eQVzz/h, for the isotope's tabulated quadrupole moment Q (Stone, IAEA, INDC(NDS)-0833, 2021). A site's number counts its element's sites in the structure's order.", "Our tests had no ²H, and no ¹⁴N in a molecule. Where water or a CH₃, NH₃ or NH₄ group turns, a measured coupling is an average, and can be far smaller."], "caution": "The crystal's structure or ground state is in some doubt; see the notes after the results.", "structure": {"cell": {"a": 7.248, "b": 10.033, "c": 11.284, "alpha": 105.77, "beta": 98.83, "gamma": 91.51}, "sites": [["C", "2i", -0.0025, 0.2669, 0.0471], ["C", "2i", 0.0052, 0.5236, 0.197], ["C", "2i", 0.0317, 0.8214, 0.0743], ["C", "2i", 0.0945, 0.0807, 0.8888], ["C", "2i", 0.1107, 0.4677, 0.2954], ["C", "2i", 0.1254, 0.6943, 0.4602], ["C", "2i", 0.1522, 0.2537, 0.135], ["C", "2i", 0.1598, 0.5565, 0.4187], ["C", "2i", 0.1739, 0.3358, 0.2659], ["C", "2i", 0.1893, 0.7688, 0.584], ["C", "2i", 0.255, 0.0735, 0.9715], ["C", "2i", 0.2596, 0.2819, 0.3658], ["C", "2i", 0.2842, 0.1598, 0.0926], ["C", "2i", 0.2962, 0.3699, 0.4833], ["C", "2i", 0.3062, 0.1335, 0.3492], ["C", "2i", 0.3515, 0.1958, 0.6022], ["C", "2i", 0.3703, 0.3343, 0.5966], ["C", "2i", 0.4026, 0.1662, 0.7161], ["C", "2i", 0.4463, 0.4387, 0.705], ["C", "2i", 0.4779, 0.2714, 0.8223], ["C", "2i", 0.4972, 0.5925, 0.1833], ["H", "2i", 0.052, 0.7482, 0.3987], ["H", "2i", 0.0783, 0.3919, 0.7634], ["H", "2i", 0.0737, 0.0116, 0.7948], ["H", "2i", 0.099, 0.5612, 0.1437], ["H", "2i", 0.1531, 0.8109, 0.1397], ["H", "2i", 0.226, 0.066, 0.2634], ["H", "2i", 0.3559, -0.0002, 0.9397], ["H", "2i", 0.4122, 0.1564, 0.1554], ["H", "2i", 0.3806, 0.0607, 0.721], ["H", "2i", 0.4547, 0.1217, 0.3453], ["H", "2i", 0.4362, 0.5109, 0.1006], ["H", "2i", 0.4571, 0.5452, 0.7008], ["H", "2i", 0.4844, 0.7532, 0.0897], ["O", "2i", 0.2599, 0.5052, 0.5065], ["N", "2i", 0.2454, 0.8294, 0.6877], ["S", "2i", 0.1619, 0.6079, 0.9103], ["S", "2i", 0.2459, 0.0634, 0.4716]], "relaxed_in": "r²SCAN+rVV10", "starting_structure": "a measured one from the Crystallography Open Database"}, "values": {"sites": {"C1": {"Vzz_1e21_V_per_m2": -2.4, "asymmetry": 0.51}, "C2": {"Vzz_1e21_V_per_m2": 2.35, "asymmetry": 0.52}, "C3": {"Vzz_1e21_V_per_m2": 2.44, "asymmetry": 0.29}, "C4": {"Vzz_1e21_V_per_m2": 3.4, "asymmetry": 0.02}, "C5": {"Vzz_1e21_V_per_m2": 1.54, "asymmetry": 0.63}, "C6": {"Vzz_1e21_V_per_m2": 1.53, "asymmetry": 0.47}, "C7": {"Vzz_1e21_V_per_m2": 1.8, "asymmetry": 0.44}, "C8": {"Vzz_1e21_V_per_m2": -3.8, "asymmetry": 0.34}, "C9": {"Vzz_1e21_V_per_m2": 2.91, "asymmetry": 0.31}, "C10": {"Vzz_1e21_V_per_m2": -3.78, "asymmetry": 0.11}, "C11": {"Vzz_1e21_V_per_m2": 2.77, "asymmetry": 0.12}, "C12": {"Vzz_1e21_V_per_m2": 1.23, "asymmetry": 0.7}, "C13": {"Vzz_1e21_V_per_m2": 2.91, "asymmetry": 0.26}, "C14": {"Vzz_1e21_V_per_m2": -3.65, "asymmetry": 0.44}, "C15": {"Vzz_1e21_V_per_m2": 2.47, "asymmetry": 0.61}, "C16": {"Vzz_1e21_V_per_m2": -2.44, "asymmetry": 0.54}, "C17": {"Vzz_1e21_V_per_m2": 1.57, "asymmetry": 0.65}, "C18": {"Vzz_1e21_V_per_m2": 2.62, "asymmetry": 0.25}, "C19": {"Vzz_1e21_V_per_m2": 3.07, "asymmetry": 0.23}, "C20": {"Vzz_1e21_V_per_m2": 3.24, "asymmetry": 0.1}, "C21": {"Vzz_1e21_V_per_m2": 2.75, "asymmetry": 0.09}, "H1": {"Vzz_1e21_V_per_m2": 3.0, "asymmetry": 0.13, "isotope": "2H", "quadrupole_coupling_size_MHz": 0.208, "highest_NQR_line_MHz": 0.163}, "H2": {"Vzz_1e21_V_per_m2": 2.75, "asymmetry": 0.05, "isotope": "2H", "quadrupole_coupling_size_MHz": 0.19, "highest_NQR_line_MHz": 0.145}, "H3": {"Vzz_1e21_V_per_m2": 2.82, "asymmetry": 0.05, "isotope": "2H", "quadrupole_coupling_size_MHz": 0.195, "highest_NQR_line_MHz": 0.149}, "H4": {"Vzz_1e21_V_per_m2": 2.62, "asymmetry": 0.02, "isotope": "2H", "quadrupole_coupling_size_MHz": 0.181, "highest_NQR_line_MHz": 0.137}, "H5": {"Vzz_1e21_V_per_m2": 2.84, "asymmetry": 0.08, "isotope": "2H", "quadrupole_coupling_size_MHz": 0.196, "highest_NQR_line_MHz": 0.151}, "H6": {"Vzz_1e21_V_per_m2": 2.76, "asymmetry": 0.05, "isotope": "2H", "quadrupole_coupling_size_MHz": 0.191, "highest_NQR_line_MHz": 0.145}, "H7": {"Vzz_1e21_V_per_m2": 2.91, "asymmetry": 0.06, "isotope": "2H", "quadrupole_coupling_size_MHz": 0.201, "highest_NQR_line_MHz": 0.153}, "H8": {"Vzz_1e21_V_per_m2": 2.78, "asymmetry": 0.07, "isotope": "2H", "quadrupole_coupling_size_MHz": 0.192, "highest_NQR_line_MHz": 0.148}, "H9": {"Vzz_1e21_V_per_m2": 2.77, "asymmetry": 0.07, "isotope": "2H", "quadrupole_coupling_size_MHz": 0.191, "highest_NQR_line_MHz": 0.147}, "H10": {"Vzz_1e21_V_per_m2": 2.61, "asymmetry": 0.02, "isotope": "2H", "quadrupole_coupling_size_MHz": 0.18, "highest_NQR_line_MHz": 0.136}, "H11": {"Vzz_1e21_V_per_m2": 2.88, "asymmetry": 0.06, "isotope": "2H", "quadrupole_coupling_size_MHz": 0.199, "highest_NQR_line_MHz": 0.152}, "H12": {"Vzz_1e21_V_per_m2": 2.85, "asymmetry": 0.06, "isotope": "2H", "quadrupole_coupling_size_MHz": 0.197, "highest_NQR_line_MHz": 0.151}, "H13": {"Vzz_1e21_V_per_m2": 2.87, "asymmetry": 0.05, "isotope": "2H", "quadrupole_coupling_size_MHz": 0.198, "highest_NQR_line_MHz": 0.151}, "O": {"Vzz_1e21_V_per_m2": 16.0, "asymmetry": 0.22, "isotope": "17O", "quadrupole_coupling_size_MHz": 9.92, "highest_NQR_line_MHz": 2.95}, "N": {"Vzz_1e21_V_per_m2": -6.91, "asymmetry": 0.45, "Vzz_axis": "towards a neighbouring C", "isotope": "14N", "quadrupole_coupling_size_MHz": 3.42, "highest_NQR_line_MHz": 2.95}, "S1": {"Vzz_1e21_V_per_m2": -24.4, "asymmetry": 0.65, "isotope": "33S", "quadrupole_coupling_size_MHz": 40.9, "highest_NQR_line_MHz": 21.9}, "S2": {"Vzz_1e21_V_per_m2": -24.1, "asymmetry": 0.68, "isotope": "33S", "quadrupole_coupling_size_MHz": 40.5, "highest_NQR_line_MHz": 21.8}}}, "ground_state": {"method": "r²SCAN+rVV10", "program": "dft", "energy_above_hull_meV_per_atom": 242, "magnetic_order": "none"}, "notes_on_the_results": {"notes": ["By Löwdin's projections, N's p orbital along the axis of Vzz holds 1.48 electrons, and the two across it 1.15 each on average. These counts move charge from anions to cations, so they compare only between sites with like neighbours, and to about 0.03 electron. In our tests such counts followed large changes of a gradient, but not always those of about 10%.", "The remaining notes are on the crystal's structure and ground state.", "In our tests on crystals of molecules, so narrow a gap in r²SCAN+rVV10 was typically 25 to 40% narrower than HSE06's, which may itself be too narrow."]}, "run_times": {"this_property": ["r²SCAN+rVV10 single point with electric field gradients (76 atoms, 54 k-points): 57 s on 16 vCPUs (Intel Xeon).", "r²SCAN+rVV10 single point (76 atoms, 54 k-points): 73 s on 16 vCPUs (Intel Xeon).", "Together these used 35 vCPU-minutes."]}}